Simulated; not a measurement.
{"formula": "TiOBr", "space_group": "Pmmn", "property": "relaxed structure and ground state", "method": {"name": "HSEsol", "program": "dft", "in_general": "The crystal is relaxed with density functional theory in a plane-wave PAW code, using HSEsol, a hybrid of PBEsol with a quarter of exact exchange at short range, with spin. DFT starts from a learned potential's guess (PET-MAD or PET-OMat) where that lies near the starting structure, and from the starting structure too where the guess goes far. A few collinear magnetic orders are tried wherever a moment survives, and the relaxation keeps the starting symmetry unless such an order lowers it. All this is at 0 K, for perfectly ordered crystals, without zero-point energy, spin–orbit coupling, a Hubbard U or long-range dispersion forces. Here r²SCAN relaxes each crystal first and searches its magnetic orders. HSEsol then relaxes it again on a coarser k-mesh, and its energy is corrected to the usual mesh by the change that r²SCAN shows between the two. In HSE06, where we tested it, that leaves an error of about 2 meV per atom in an insulator, and up to 20 in a metal. Where both functionals give a crystal no moments and a gap of over 0.15 eV, and r²SCAN shows that the coarser mesh displaces its structure, that is corrected in the same way.", "caveats": ["HSEsol keeps HSE06's screening length, which HSE06's authors chose partly by its agreement with 13 solids' measured band gaps, and this crystal may have been among them."]}, "caution": "Some of these results are doubtful; see the notes after them.", "structure": {"origin_choice": 2, "cell": {"a": 3.468, "b": 3.751, "c": 8.827}, "sites": [["Ti", "2a", 0.25, 0.25, 0.1047], ["O", "2b", 0.25, 0.75, 0.0469], ["Br", "2b", 0.25, 0.75, 0.686]], "relaxed_in": "HSEsol", "starting_structure": "a measured one from the Crystallography Open Database", "before_relaxation": {"space_group": "Pmmn", "origin_choice": 2, "cell": {"a": 3.487, "b": 3.787, "c": 8.529}, "sites": [["Ti", "2a", 0.25, 0.25, 0.1108], ["O", "2b", 0.25, 0.75, 0.055], ["Br", "2b", 0.25, 0.75, 0.672]]}}, "values": {"volume_Å3_per_atom": 19.13, "density_g_per_cm3": 4.16, "formation_energy_eV_per_atom": -2.461, "band_gap_eV": 1.96, "least_direct_gap_eV": 2.09, "magnetic_order": "antiferromagnetic", "net_spin_moment_μB_per_formula_unit": 0.0, "largest_atomic_spin_moment_μB": 0.67}, "measured": ["Measured at an unlisted temperature: a = 3.487 Å, b = 3.787 Å and c = 8.529 Å (Zeitschrift für anorganische und allgemeine Chemie 387, 137, 1972; COD 1523160). The relaxed volume is 1.9% larger. In the measured cell, the relaxed fractional coordinates put every atom within 0.12 Å of its measured place."], "notes_on_the_results": {"notes": ["Relaxed TiOBr: space group Pmmn, 6 atoms in the primitive cell, 19.13 Å³ per atom, 4.16 g/cm³", "Neighbours: Ti has 4 O (2 at 1.94 and 2 at 2.19 Å, the nearest two 150° apart) and 2 Br at 2.53 Å [TiO₄Br₂ octahedron, uneven bonds, angles 81 to 105°]. O has 4 Ti (2 at 1.94 and 2 at 2.19 Å, the nearest two 150° apart). Br has 2 Ti at 2.53 Å (86° apart). The shortest Ti–Ti distance is 3.15 Å.", "The strongest bonds, judged by their lengths, form layers, and the shortest contact between those is Br–Br at 4.16 Å.", "DFT ends in this structure from the starting structure. From a learned potential's guess it ends in another form, which isn't clearly lower. The other start was tried in r²SCAN alone.", "Formation energy: −2.461 eV per atom, from ω-Ti (space group P6/mmm, ferrimagnetic in the lowest state that our search found in HSEsol, unlike the real metal; HSEsol puts this form 27 meV per atom lower than hcp Ti), O₂ molecules and solid Br₂ (space group Cmce).", "Magnetism: antiferromagnetic, with no net moment. Spins are opposed in half of the Ti–Ti pairs at 3.15 Å and in all at 3.47 Å. The spins form alternating (102) layers, 2.7 Å apart. The pairs that O bridges at over 140° are Ti–O–Ti at 3.75 Å (150°), all parallel. The moments within atomic spheres, whose radii are about 0.4 of each atom's shortest bond and so grow with it, are Ti ±0.67 μB. r²SCAN searched the magnetic orders from ten collinear starts, and its best with opposed spins was then relaxed in HSEsol, as were parallel spins. In HSEsol it lies 11.0 meV per Ti below them. In r²SCAN itself, the best order with opposed spins lies 11.6 meV per Ti below parallel spins. The parallel state has little or no gap there.", "r²SCAN had relaxed the crystal to 19.40 Å³ per atom.", "Band gap (HSEsol): 1.96 eV, indirect. The least direct gap is 2.09 eV. That is in the zone of the magnetic cell, which is twice as large as the crystal's primitive cell and folds its bands. On this structure r²SCAN's gap is 0.20 eV, and its least direct gap is 0.30 eV."]}, "run_times": {"this_calculation": ["r²SCAN single point, 32 runs: from 4 s (6 atoms, 168 k-points, light settings) to 16 s (12 atoms, 96 k-points, spin-polarised, light settings) on 4 vCPUs, summing to 4.4 min.", "r²SCAN single point, 4 runs (spin-polarised): from 6 s (12 atoms, 168 k-points) to 14 s (24 atoms, 54 k-points, light settings) on 16 vCPUs (AMD EPYC), summing to 47 s.", "r²SCAN relaxation, 2 runs (6 atoms): 17 s (144 k-points, spin-polarised, 6 steps) and 21 s (336 k-points, 9 steps) on 4 vCPUs (AMD EPYC).", "r²SCAN relaxation, 10 runs: from 7 s (6 atoms, 294 k-points, spin-polarised, 5 steps) to 57 s (12 atoms, 360 k-points, spin-polarised, 6 steps) on 16 vCPUs, summing to 4.0 min.", "HSEsol single point, 4 runs (spin-polarised): from 60 s (6 atoms, 108 k-points) to 3.8 min (12 atoms, 54 k-points) on 16 vCPUs, summing to 8.5 min.", "PBEsol+U single point, 4 runs (spin-polarised): from 3 s (6 atoms, 24 k-points) to 4 s (12 atoms, 12 k-points) on 4 vCPUs (AMD EPYC), summing to 14 s.", "PBEsol+U search for the lowest filling of the orbitals, 2 runs (spin-polarised, light settings): 10 s (6 atoms, 24 k-points) and 24 s (12 atoms, 12 k-points) on 4 vCPUs (AMD EPYC).", "HSEsol relaxation, 2 runs (spin-polarised): 5.2 min (6 atoms, 108 k-points, 7 steps) and 14 min (12 atoms, 54 k-points, 6 steps) on 16 vCPUs (Intel Xeon).", "r²SCAN single point with band energies, 2 runs (12 atoms, 168 k-points, spin-polarised): 7 s (bands at 18 k-points) and 12 s (bands at 159 k-points) on 16 vCPUs (AMD EPYC).", "HSEsol single point with band energies, 2 runs (12 atoms, 36 k-points, bands at 1 k-point, spin-polarised): 80 to 88 s each on 16 vCPUs (AMD EPYC).", "Together these used 9.8 vCPU-hours."]}}